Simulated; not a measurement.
{"formula": "MnAgZn3", "space_group": "Cmcm", "property": "magnetic moments under pressure", "method": {"name": "r²SCAN, from cells of slightly less and more volume with the shape and atoms relaxed, at 0 K", "program": "dft", "known_error": "In our tests of r²SCAN on three strongly magnetic metals, the net moment's fall with pressure was within 12% of the measured one in two of them, but three times too small in YFe₂, and in 29 crystals whose d ln m/d ln V was 1 or more, another meta-GGA found no magnetic order in half, and typically differed by a factor of two in the rest."}, "notes": ["The remaining notes are on the crystal's structure and ground state.", "r²SCAN can give a metal moments that are too large, or that the real one lacks, and can choose the wrong order."], "structure": {"cell": {"a": 2.801, "b": 24.95, "c": 4.252}, "sites": [["Mn", "4c", 0, 0.0742, 0.25], ["Ag", "4c", 0, 0.7818, 0.25], ["Zn", "4c", 0, 0.3788, 0.25], ["Zn", "4c", 0, 0.4763, 0.25], ["Zn", "4c", 0, 0.6738, 0.25]], "relaxed_in": "r²SCAN", "starting_structure": "a calculated one from the Alexandria database"}, "values": {"log_moment_slope_with_log_volume": 0.45, "hydrostatic_bulk_modulus_GPa": 98.3}, "ground_state": {"method": "r²SCAN", "program": "dft", "energy_above_hull_meV_per_atom": 7, "magnetic_order": "antiferromagnetic"}, "notes_on_the_results": {"notes": ["With 2% less and more volume (steps of 0.02 in ln V), and the shape and atoms relaxed, in the same magnetic order, the pressure changes by +2.06 and −1.87 GPa, which is a bulk modulus of 98.3 GPa. Each 1% of volume changes a by 0.40%, b by 0.32% and c by 0.29%.", "The integral of the spin density's size, which is 0.88 μB per atom, changes by −0.92% when squeezed and by +0.89% when stretched, so d ln m/d ln V is 0.45."]}, "run_times": {"this_property": ["r²SCAN relaxation in a fixed cell, 6 runs (20 atoms, 360 k-points, spin-polarised): from 36 s (1 step) to 1.8 min (3 steps) on 16 vCPUs (Intel Xeon), summing to 6.5 min."]}}